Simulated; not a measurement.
{"formula": "BeTe", "space_group": "F-43m", "property": "relaxed structure and ground state", "method": {"name": "vdW-DF-cx", "program": "VASP 6.6.1", "in_general": "The crystal is relaxed with density functional theory in VASP, a plane-wave PAW code, using vdW-DF-cx, a nonlocal van der Waals functional, with spin. DFT starts from a learned potential's guess (PET-MAD or PET-OMat) where that lies near the starting structure, and from the starting structure too where the guess goes far. A few collinear magnetic orders are tried wherever a moment survives, and the relaxation keeps the starting symmetry unless such an order lowers it. All this is at 0 K, for perfectly ordered crystals, without zero-point energy, spin–orbit coupling or a Hubbard U. VASP gives the energies, forces and stresses, and our own optimiser moves the atoms and the cell, with the stress corrected for the finite cutoff.", "caveats": ["Spin–orbit coupling, which is left out, may narrow this gap. In our tests on 257 tellurides, pooled over methods from PBE and r²SCAN to hybrids and G₀W₀, it took 0.2 eV off the gap in the median, and up to 0.6."]}, "structure": {"cell": {"a": 5.639}, "sites": [["Be", "4a", 0, 0, 0], ["Te", "4c", 0.25, 0.25, 0.25]], "relaxed_in": "vdW-DF-cx", "starting_structure": "a calculated one from the Materials Project", "before_relaxation": {"space_group": "F-43m", "cell": {"a": 5.663}, "sites": [["Be", "4a", 0, 0, 0], ["Te", "4c", 0.25, 0.25, 0.25]]}}, "values": {"volume_Å3_per_atom": 22.42, "density_g_per_cm3": 5.06, "formation_energy_eV_per_atom": -0.371, "band_gap_eV": 1.94, "least_direct_gap_eV": 3.66, "magnetic_order": "none"}, "notes_on_the_results": {"notes": ["Relaxed BeTe: space group F-43m, 2 atoms in the primitive cell, 22.42 Å³ per atom, 5.06 g/cm³", "Neighbours: Be has 4 Te at 2.44 Å [BeTe₄ tetrahedron]. Te has 4 Be at 2.44 Å. The shortest Be–Be distance is 3.99 Å.", "Formation energy: −0.371 eV per atom, from hcp Be (space group P6_3/mmc) and trigonal Te (space group P3_121).", "Magnetism: no moments survive from a start with parallel spins.", "Band gap (vdW-DF-cx): 1.94 eV, indirect, from Γ to X. The least direct gap is 3.66 eV, at Γ. Spin–orbit coupling, which is left out, may narrow this gap. In our tests on 257 tellurides, pooled over methods from PBE and r²SCAN to hybrids and G₀W₀, it took 0.2 eV off the gap in the median, and up to 0.6."]}, "run_times": {"this_calculation": ["VASP, vdW-DF-cx single point, 2 runs (2 atoms): 6 s (432 k-points) and 10 s (5×5×5 k-mesh, spin-polarised, light settings) on 16 vCPUs.", "The learned potential PET-OMat, finite-difference Hessian to precondition DFT's relaxation (2 atoms): 7 s on 4 vCPUs (AMD EPYC).", "VASP, vdW-DF-cx relaxation (2 atoms, 5×5×5 k-mesh, 2 steps): 8 s on 16 vCPUs (AMD EPYC).", "VASP, vdW-DF-cx single point with band energies (2 atoms, 6×6×6 k-mesh, bands at 79 k-points): 15 s on 16 vCPUs (Intel Xeon).", "Together these used 11 vCPU-minutes."]}}